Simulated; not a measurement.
{"molecule": "Si(NH2)(NMe2)", "what": "The cross section and rate for the ionisation of amido(dimethylamido)silicon by electrons, with its polarisability, in the gas", "formula": "C2H8N2Si", "ligands": {"NH2": "amido", "NMe2": "dimethylamido"}, "about": "Each species is calculated as one molecule in vacuum, in its lowest form found. Molecules are chosen to fill series, and some have never been made.", "series": ["The ions of M(NH2)(NMe2), in the gas", "The ions of Si(NMe2)X, in the gas", "The ions of Si(NH2)X, in the gas", "The ions of Si(NH2)₂₋ₙ(NMe2)ₙ, in the gas", "The ions of Si(NH2)(NMe2)ₙ, in the gas"], "method": {"structure": "The lowest form found of the neutral, a singlet, from starts that the learned potential OrbMol-v2 proposed. It was relaxed in ωB97X-D3(BJ), in PySCF.", "cross_section": "The binary-encounter-Bethe (BEB) model of Kim and Rudd (Phys. Rev. A 50, 3954), a formula with no fitted constant, on the binding and kinetic energies of Hartree–Fock orbitals from PySCF 2.15.1. Those are in def2-TZVP. The level with the largest share (95%) of the orbital that ωB97X-D3(BJ)'s ion lacks is moved to ωB97M-V's vertical ionisation energy, as is any that lies above that, and the others keep Hartree–Fock's energies, which are often too deep. The rates depend strongly on those levels, so they're rougher than the peak. It's the total over all the ions that a collision gives, but leaves out excitation followed by autoionisation. Orbitals of like energies are listed together. Atoms beyond Ne have that basis uncontracted, and SBKJC core potentials, after Huo and Kim (Chem. Phys. Lett. 319, 576). Ionisation from those cores is left out.", "on_G₀W₀'s_levels": "The same sum, on ωB97X-D3(BJ)'s orbitals in that basis, with their binding energies from PySCF's G₀W₀ (density-fitted, by analytic continuation), and with no level moved. Each estimates a band of the photoelectron spectrum, without spin–orbit coupling, though beyond about 20 eV a real band often breaks up into satellites. Levels that DFT puts deeper than 40 eV only keep DFT's energies, and are marked so. A level's make-up is Löwdin's, in the free atoms' orbitals.", "dipole_and_polarisability": "ωB97M-V without its VV10 term, in PySCF, with all electrons in x2c-TZVPPall and diffuse functions. The polarisability is the electronic part alone, from the dipole in small static fields."}, "checks_against_measurements": ["On 13 measured peak cross sections of main-group molecules (etchants, CO2 and halides of Si, Ga, Ge and Sn), BEB on Hartree–Fock's levels is off by a mean of 1.54 Å² (20.6%), and it misses the limits that were set beforehand (20% in values, 50% in their differences, and 85% of those with the right sign). Its mean signed error is -9.8%, and its largest is 3.71 Å². Its differences between related molecules are 38% off, and 10 of the 11 that are clearly not zero have the right sign. On those 13, BEB on G₀W₀'s levels is off by 22.7%, and misses the limits too. On 7 more (alcohols, oxides of nitrogen and C2H2), which are too few to judge, the two are off by 12.5% and 20.6%, or 16.1% and 19.5% with a rough value for SiMe4.", "The rates, and the cross sections away from the peak, aren't checked.", "On 240 measured photoelectron bands up to 20 eV, of 50 small closed-shell molecules with no metal (matched in order), G₀W₀ is off by a mean of 0.24 eV (1.6%) and at most 1.0 eV, which passes the limit of 3% that was set beforehand. On 58 measured first bands of closed shells, many with heavy atoms, G₀W₀ is off by a mean of 0.15 eV (1.3%) and at most 0.5 eV, which passes the limit of 3% that was set beforehand. Radicals' aren't checked.", "On 16 measured polarisabilities (of hydrides, halides, three metallocenes and OsO4), ωB97M-V is off by a mean of 0.31 Å³ (3.6%), which passes the limit of 6% that was set beforehand, as do its trends. It had no case like this one, so this counts as unchecked."], "vertical_ionisation_energy_eV": {"ωB97M-V": 8.53, "PBE0-D3(BJ)": 8.31, "r²SCAN-D4": 8.16, "B2GP-PLYP-D3(BJ)": 8.48, "CCSD(T)": 8.51}, "Hartree–Fock_orbitals_[binding_eV,kinetic_eV,electrons]": [[8.7, 17.6, 2, "moved to the ionisation energy"], [9.7, 40.6, 2], [11.7, 35.3, 2], [13.7, 37.0, 2], [14.0, 33.2, 2], [14.8, 27.5, 2], [16.1, 34.9, 2], [16.9, 33.6, 2], [17.0, 26.2, 2], [18.1, 33.1, 2], [18.8, 30.1, 2], [23.3, 36.9, 2], [25.9, 36.9, 2], [30.8, 48.9, 2], [32.7, 46.1, 2], [306.2, 436.0, 4], [422.9, 601.8, 4]], "BEB_cross_section_Å²": {"10 eV": 0.435, "12 eV": 1.24, "15 eV": 2.61, "20 eV": 5.38, "30 eV": 9.53, "50 eV": 12.9, "70 eV": 13.5, "100 eV": 13.0, "200 eV": 10.2, "500 eV": 5.94, "1000 eV": 3.59}, "its_peak": {"eV": 72, "Å²": 13.5}, "BEB_rate_coefficient_for_Maxwellian_electrons_m³_per_s": {"kT = 2 eV": {"value": 6.1e-16, "with_the_methods'_highest_and_lowest_ionisation_energies": [6.1e-16, 7.3e-16]}, "kT = 3 eV": {"value": 3.9e-15, "with_the_methods'_highest_and_lowest_ionisation_energies": [3.9e-15, 4.4e-15]}, "kT = 5 eV": {"value": 2.1e-14, "with_the_methods'_highest_and_lowest_ionisation_energies": [2.1e-14, 2.3e-14]}, "kT = 10 eV": {"value": 1e-13, "with_the_methods'_highest_and_lowest_ionisation_energies": [1e-13, 1e-13]}}, "on_G₀W₀'s_levels": {"G₀W₀_levels_[binding_eV,kinetic_eV,electrons,make-up]": [[8.6, 19.9, 2, "42% Si 3p, 40% Si 3s"], [8.9, 41.8, 2, "77% N 2p"], [10.7, 35.0, 2, "78% N 2p"], [12.8, 38.3, 2, "40% N 2p, 27% C 2p"], [13.3, 33.8, 2, "53% C 2p, 34% H 1s"], [14.0, 28.1, 2, "59% C 2p, 38% H 1s"], [15.0, 35.3, 2, "36% N 2p, 34% C 2p"], [15.7, 26.4, 2, "51% C 2p, 24% H 1s"], [15.7, 34.4, 2, "40% N 2p, 35% C 2p"], [17.1, 31.8, 4, "52% N 2p, 22% H 1s"], [20.7, 37.6, 2, "28% H 1s, 23% C 2s"], [23.1, 38.1, 2, "47% C 2s, 31% H 1s"], [26.6, 49.6, 2, "61% N 2s, 26% H 1s"], [27.8, 46.7, 2, "46% N 2s, 23% C 2s"], [280.2, 435.5, 4, "99% C 1s", "DFT's"], [391.7, 601.4, 4, "100% N 1s", "DFT's"]], "BEB_cross_section_Å²": {"10 eV": 0.509, "12 eV": 1.44, "15 eV": 3.05, "20 eV": 6.3, "30 eV": 10.9, "50 eV": 14.4, "70 eV": 15.0, "100 eV": 14.4, "200 eV": 11.2, "500 eV": 6.48, "1000 eV": 3.9}, "its_peak": {"eV": 70, "Å²": 15.0}, "BEB_rate_coefficient_for_Maxwellian_electrons_m³_per_s": {"kT = 2 eV": 7e-16, "kT = 3 eV": 4.5e-15, "kT = 5 eV": 2.5e-14, "kT = 10 eV": 1.1e-13}, "agreement": "Its first level, at 8.62 eV, is 1% above ωB97M-V's vertical ionisation energy. Its peak is 11% above that on Hartree–Fock's levels, and its rate at kT = 3 eV is 16% above theirs."}, "in_ωB97M-V": {"dipole_moment_D": 1.95, "mean_polarisability_Å³": 11.4}, "atoms_in_ωB97X-D3(BJ)_Å": "Si 0.000 0.000 0.000; N 1.252 -0.084 -1.177; H 1.730 -0.887 -1.555; H 1.609 0.779 -1.558; C -1.309 -1.945 1.377; N -0.316 -1.655 0.354; C 0.271 -2.857 -0.202; H -0.867 -2.507 2.220; H -2.143 -2.546 0.970; H -1.725 -1.006 1.774; H -0.509 -3.525 -0.610; H 0.964 -2.624 -1.021; H 0.830 -3.425 0.564", "run_times": ["ωB97X-D3(BJ) relaxations of a neutral species, with its vibrations, and its single points in four functionals and with spin–orbit coupling, and its ions at that structure, its Hartree–Fock orbitals and its dipole in small fields, in PySCF (13 atoms): 339 s on 4 vCPUs (Intel Xeon).", "ωB97X-D3(BJ) single points of a neutral and its cation, with the neutral's Hartree–Fock orbitals and G0W0 levels, in PySCF (13 atoms): 78 s on 4 vCPUs (AMD EPYC)."]}